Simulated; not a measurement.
{"formula": "LiPb2SbSe4", "space_group": "Imma", "property": "Bader charges", "method": {"name": "r²SCAN+rVV10, with Bader's analysis of the density", "program": "our DFT code", "known_error": "In our tests on over 100 crystals, our DFT code's and VASP's mean charges of an element differed by 0.01 e in the median, and by about 0.3 e at most, in perchlorates, where our DFT code's match a calculation with all the electrons."}, "notes": ["Sites are numbered by element in the order of the structure's list, and are given only where an element's atoms differ by 0.05 e or more.", "A Bader charge is not an oxidation state: in a salt it's usually smaller, and in an alloy it also counts how the atoms share the space.", "Our own script averages the atoms' charges, and gives any maximum of the density on a bond between two like atoms of a non-metal or metalloid to those atoms.", "Electrons between the atoms, as in an electride, count as an atom's unless the density has a maximum there.", "The values leave out spin–orbit coupling.", "The remaining notes are on the crystal's structure and ground state.", "The ground state's two gaps alone don't show whether spin–orbit coupling has inverted the bands."], "caution": "The crystal's structure or ground state is in some doubt; see the notes after the results.", "values": {"mean_charges_e": {"Li": 0.9, "Pb": 0.92, "Sb": 1.02, "Se": -0.94}, "charges_of_unlike_sites_e": {"Se1": -0.89, "Se2": -1.0}, "mean_basin_volumes_Å3": {"Li": 4.1, "Pb": 25.0, "Sb": 22.4, "Se": 32.3}}, "structure": {"cell": {"a": 8.332, "b": 8.434, "c": 11.708}, "sites": [["Li", "4a", 0, 0, 0], ["Pb", "4b", 0, 0, 0.5], ["Pb", "4c", 0.25, 0.25, 0.25], ["Sb", "4d", 0.25, 0.25, 0.75], ["Se", "8h", 0, 0.0126, 0.7618], ["Se", "8i", 0.2346, 0.25, 0.9933]], "relaxed_in": "r²SCAN+rVV10", "starting_structure": "a calculated one from the Alexandria database"}, "ground_state": {"method": "r²SCAN+rVV10", "program": "our DFT code", "energy_above_hull_meV_per_atom": 30, "magnetic_order": "none"}, "notes_on_the_results": {"notes": ["The remaining notes are on the crystal's structure and ground state.", "The ground state's bands, in r²SCAN+rVV10, touch or overlap only slightly, and that functional can close a real gap."]}, "run_times": {"this_property": ["Our DFT code, r²SCAN+rVV10 single point with Bader charges (16 atoms, 6×6×6 k-mesh): 21 s on 16 vCPUs (Intel Xeon)."]}}